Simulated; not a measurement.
{"formula": "CsKU2O7", "space_group": "P4/mmm", "property": "refractive index and optical absorption", "method": {"name": "r²SCAN by independent particles, moved to HSE06's gap, without excitons, local fields, phonons or spin–orbit coupling", "program": "dft", "known_error": "In our tests on 54 crystals with direct gaps over 1.2 eV, it missed the refractive index measured below the gap by 3% on average, while Abbe numbers were about a quarter too high, and absorption near the edge was often only half the measured."}, "notes": ["The onsets share the error of HSE06's gap. In our three tests on gaps that end in an empty f level, HSE06 without spin–orbit coupling lay 0 to 1.1 eV above the measured optical gap.", "The remaining notes are on the crystal's structure and ground state.", "Where empty 5f levels set the gap, that in r²SCAN can be far narrower than a hybrid functional's, and we haven't tested it against measurement.", "With spin–orbit coupling a gap in r²SCAN is usually too narrow, so it needn't be nearer the real one than the gap without."], "caution": "Some of these results are doubtful; see the notes after them.", "values": {"refractive_index_at_long_wavelengths": 1.99, "electronic_permittivity": 3.97, "refractive_index_at_589_nm": 2.05, "refractive_index_at_589_nm_by_polarisation": {"across c": 2.06, "along c": 2.04}, "birefringence_at_long_wavelengths": 0.007, "birefringence_at_589_nm": 0.025, "abbe_number": 22, "onset_of_direct_absorption_at_1_per_μm_eV": 4.37, "onset_above_band_gap_eV": 0.88, "onset_of_direct_absorption_at_10_per_μm_eV": 4.47, "direct_absorption_at_589_nm_per_μm": 0, "efficiency_of_an_ideal_solar_cell_0.5_μm_thick_by_direct_absorption_percent": 0.0}, "structure": {"cell": {"a": 4.259, "c": 10.942}, "sites": [["Cs", "1a", 0, 0, 0], ["K", "1b", 0, 0, 0.5], ["U", "2h", 0.5, 0.5, 0.3056], ["O", "1d", 0.5, 0.5, 0.5], ["O", "2h", 0.5, 0.5, 0.1343], ["O", "4i", 0, 0.5, 0.3174]], "relaxed_in": "r²SCAN", "starting_structure": "a calculated one from the Alexandria database"}, "ground_state": {"method": "r²SCAN", "program": "dft", "energy_above_hull_meV_per_atom": 34, "magnetic_order": "none"}, "notes_on_the_results": {"notes": ["Every transition is moved up by 1.69 eV, which makes the least direct gap 3.64 eV, as in HSE06. The band gap in HSE06 is 3.48 eV, and without phonons nothing is absorbed between the two.", "The transition across r²SCAN's least direct gap, at Γ, is forbidden or nearly so: its Kane energy 2|p|²/m is under 0.01 eV. No transition at that point up to 3.0 eV higher has a mean Kane energy of 1 eV.", "Direct absorption that is under 1 per μm, but can still matter in a thick piece, begins at the least direct gap of 3.64 eV.", "Some polarisation reaches 1 per μm at 4.36 eV, and at 4.54 eV all of them do, a spread of 0.18 eV. By axis, it is first reached at 4.36 eV across c and 4.54 eV along c.", "Up to 11 eV, the mean ε₂, smoothed by 0.1 eV, has 5 peaks, of which the lowest in energy and the most prominent are 4.2 at 4.8 eV, 5.7 at 6.7 eV, 3.9 at 7.5 eV and 4.0 at 8.8 eV.", "With an empty 5f shell, the real absorption can begin far under HSE06's gap. UO₃'s begins about 1 eV under it (Wei et al., Chem. Sci. 16, 6744, 2025), and uranyl salts absorb from 2.5 eV (Skrodzki et al., Sci. Rep. 8, 11629, 2018), though our HSE06 gives UO₂F₂ a gap of 5.0 eV. If p, d or f levels of uranium form a band edge, spin–orbit coupling mixes them, which can brighten a weak or forbidden transition, though not one that parity forbids, and can shrink the spread between polarisations. r²SCAN misplaces the f levels of uranium, so the transitions from or to them are unreliable.", "Spin–orbit coupling, which is left out, narrows the least direct gap by 0.46 eV, and may move the onsets by as much. A solar cell's efficiency could be far from this one."]}, "run_times": {"this_property": ["HSE06 single point (11 atoms, 64 k-points): 27 s on 16 vCPUs (Intel Xeon).", "r²SCAN single point with independent-particle optics (11 atoms, 100 k-points, 50-point k-mesh for the optics, 108 bands, k·p interpolation between the k-points): 87 s on 4 vCPUs (Intel Xeon).", "r²SCAN single point with independent-particle optics (11 atoms, 100 k-points, 1 k-point for the optics, 42 empty bands): 23 s on 4 vCPUs (Intel Xeon).", "Together these used 15 vCPU-minutes."]}}